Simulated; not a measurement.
{"formula": "Ba2IrCu", "space_group": "R3m", "property": "phonon-limited electrical resistivity", "method": {"name": "Harmonic phonons and their coupling to the electrons by linear response in r²SCAN, without spin–orbit coupling, and then the Boltzmann equation, whose result our own script scales to the converged plasma energy", "program": "dft", "known_error": "In our tests it gave 0.35 to 1.6 times the measured resistivities of 37 compounds, and typically 0.85 times."}, "notes": ["The mesh of phonons stands for a supercell 13 Å wide. The electrons' smearing of 0.4 eV, with which the phonons were calculated, can hide a weak charge-density wave. For the sums over the Fermi surface, the phonons and their coupling were interpolated onto a much denser mesh.", "The resistivity that is given without an axis is the inverse of the conductivity's mean over directions, the mean free path is a mean too, and the plasma energy a root mean square.", "Spin–orbit coupling is left out, which may matter with Ir.", "In our tests on 20 superconductors, λ in r²SCAN was typically 1.5 times the value inferred from experiment."], "caution": "Some of these results are doubtful; see the notes after them.", "values": {"resistivity_300K_microohm_cm": 22, "resistivity_by_axis_300K_microohm_cm": {"a": 28, "c": 15}, "resistivity_rise_300K_percent_per_K": 0.34, "resistivity_77K_microohm_cm": 4.6, "resistivity_of_8nm_wire_along_best_of_three_axes_300K_microohm_cm": 43, "current_weighted_mean_free_path_300K_nm": 29, "drude_lifetime_300K_fs": 50, "electronic_thermal_conductivity_by_wiedemann_franz_300K_W_per_m_K": 34, "plasma_energy_eV": 2.1, "plasma_energy_by_axis_eV": {"a": 1.8, "c": 2.6}, "root_mean_square_fermi_speed_1e6_m_per_s": 0.43, "states_of_both_spins_at_fermi_level_per_eV_per_atom": 0.33, "electron_phonon_coupling_lambda": 0.09, "transport_electron_phonon_coupling": 0.09, "phonon_energy_below_which_half_of_the_transport_coupling_lies_meV": 8.7, "phonon_energy_below_which_half_of_the_resistivity_at_77K_lies_meV": 8.2}, "structure": {"cell": {"a": 4.36, "c": 25.035}, "sites": [["Ba", "3a", 0, 0, 0], ["Ba", "3a", 0, 0, 0.1615], ["Ir", "3a", 0, 0, 0.4141], ["Cu", "3a", 0, 0, 0.7475]], "relaxed_in": "r²SCAN+rVV10", "starting_structure": "a calculated one from the Open Quantum Materials Database"}, "ground_state": {"method": "r²SCAN+rVV10", "program": "dft", "energy_above_hull_meV_per_atom": 26, "magnetic_order": "none"}, "notes_on_the_results": {"notes": ["The values aren't for the structure given, but for the one to which it relaxes again in r²SCAN without dispersion forces, where its volume is 3.0% larger.", "The density of states is averaged over much less than 0.1 eV, and a mean over that range differs from it.", "In μΩ cm, the resistivity is 1207 times the transport coupling, λ_tr, over the square of the plasma energy in eV, times 0.99 for how fully 300 K excites the phonons, and times 0.93 for the rest: the current favours the states that scatter least, and the bands change within kT of the Fermi level. The rise with temperature and the value at 77 K are by Ziman's formula, which at 77 K lay 10 to 80% above the full Boltzmann equation in our tests.", "The wire is a square one along c, the best of three directions at right angles, whose walls scatter every electron diffusely. Wires in other directions may differ: in our two tests on cubic metals, they gave up to 7% more in NiAl, and about twice as much in ReO₃.", "The mean free path isn't scaled to the converged plasma energy, and its convergence with the mesh for the Fermi surface wasn't checked. With an eighth of the points on the mesh for the Fermi surface, the resistivity comes out 1% lower, and the wire's differs by 1%. The full mesh's density of states is within 3% of the converged one. The phonons' own mesh wasn't refined. At q = (0, 0, 1.5) and q = (0.5, 0, 0.5) in the reciprocal axes of the cell that is given, where a distortion would double the primitive cell, the phonons are merely interpolated, so an instability there could be missed."]}, "run_times": {"this_property": ["r²SCAN single point (4 atoms, 81 k-points): 8 s on 4 vCPUs (Intel Xeon).", "r²SCAN relaxation (4 atoms, 338 k-points, 5 steps): 22 s on 4 vCPUs (Intel Xeon).", "r²SCAN relaxation (4 atoms, 1,728 k-points, 2 steps): 22 s on 16 vCPUs (Intel Xeon).", "r²SCAN DFPT electron–phonon coupling with its ground state, Boltzmann resistivity and Eliashberg equations (4 atoms, 432 k-points, 16-point q-mesh, 3,456-point fine k- and q-mesh): 5.0 min on 60 vCPUs (Intel Xeon).", "Together these used 5.1 vCPU-hours."]}}